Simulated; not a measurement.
{"formula": "Li5PSe4F2", "space_group": "Amm2", "property": "orbital make-up of the electronic states", "method": {"name": "r²SCAN, with Löwdin's projections of the states", "program": "our DFT code", "known_error": "In our tests on 61 crystals, our DFT code and VASP agreed within 0.05 eV on a centre and 1 point on a share nine times in ten, but another choice of orbitals often changes a share by 10 to 60% of itself, and typically moves a centre by 0.1 eV, or by 0.3 for an early metal's d and 0.7 for a metal's p."}, "notes": ["Our DFT code projects the states on free atoms' orbitals, made orthogonal by Löwdin's method, and our own script averages over energy, so counts and shares are approximate.", "A shell's centre is the mean energy of the middle 80% of its filled states, over all its element's atoms, and its marks are the means around their 10% and 90% points. Its count includes its share of the bonds, so a formally empty shell has one too.", "What a shell has below the lowest energy that is counted, as in the 2s bands of N, O and F, is left out, so its count can be short.", "Energies are from the valence-band top, and states are counted down to −12 eV. A shell may have gaps between its marks, so its centre is a mean and needn't be a level. Weight in a distant band can pull a mark far out, and the centre too.", "The shares of the highest filled and the lowest empty state are means over any states that are degenerate with them. Those within 0.3 eV can differ, since a flatter band nearby can outweigh that state.", "These states are calculated without spin–orbit coupling, which would split Se 4p.", "The remaining notes are on the crystal's structure and ground state.", "The gap in r²SCAN is typically 20 to 30% too narrow, by our tests."], "caution": "Some of these results are doubtful; see the notes after them.", "values": {"filled_shells": {"P 3p": {"electrons_per_atom": 2.1, "centre_eV": -4.81, "lower_mark_eV": -5.4, "upper_mark_eV": -3.5}, "Se 4p": {"electrons_per_atom": 4.7, "centre_eV": -2.2, "lower_mark_eV": -5.1, "upper_mark_eV": -0.7}, "F 2p": {"electrons_per_atom": 5.9, "centre_eV": -4.74, "lower_mark_eV": -5.1, "upper_mark_eV": -4.2}}, "shares_within_0.3_eV_of_the_valence_band_top_percent": {"Se 4p": 96, "P 3p": 1, "the rest": 3}, "shares_within_0.3_eV_of_the_conduction_band_bottom_percent": {"Se 4p": 58, "P 3p": 2, "F 2p": 1, "the rest": 40}, "shares_of_the_highest_filled_state_percent": {"Se 4p": 96, "P 3p": 1, "the rest": 2}, "shares_of_the_lowest_empty_state_percent": {"Se 4p": 59, "F 2p": 1, "the rest": 40}}, "structure": {"cell": {"a": 7.052, "b": 10.466, "c": 5.991}, "sites": [["Li", "2a", 0, 0, 0], ["Li", "8f", 0.2218, 0.1825, 0.3161], ["P", "2b", 0.5, 0, 0.8106], ["Se", "4c", 0.2313, 0, 0.6235], ["Se", "4e", 0.5, 0.1709, 0.0272], ["F", "4d", 0, 0.1483, 0.1713]], "relaxed_in": "r²SCAN", "starting_structure": "a calculated one, made by putting other elements into a structure from the Materials Project or the Crystallography Open Database and relaxing it with the learned potential PET-OMat"}, "ground_state": {"method": "r²SCAN", "program": "our DFT code", "energy_above_hull_meV_per_atom": 70, "magnetic_order": "none"}, "notes_on_the_results": {"notes": ["The rest of the states lies in shells that aren't named, such as most elements' outer s, or in no orbital, as between the atoms. At the conduction-band bottom it is so large that the named shells are a poor description. Most metals' empty p shells aren't projected on, so their neighbours' counts and shares take in part of that weight."]}, "run_times": {"this_property": ["Our DFT code, r²SCAN single point with density of states (12 atoms, 100 k-points, 968-point k-mesh for the density of states): 33 s on 16 vCPUs (Intel Xeon)."]}}